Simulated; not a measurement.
{"material": "amorphous Sn₄₅Si₂₉Ga₂₆ oxide", "nominal_atomic_percent": {"Ga": 9.06, "O": 65.16, "Si": 10.1, "Sn": 15.68}, "how_its_cells_were_made": "The learned potential PET-MAD-S 1.6 cooled 6 melts of about 100 atoms (starting temperature 3500 to 4100 K) at 77 to 89 K/ps, with its pressure corrected to DFT's, to 45% of their starting temperature, and then to 300 K in a few ps. VASP, in r²SCAN+rVV10 without spin, then relaxed each glass's atoms and volume at 0 K. Springs kept the hot anions from pairing. So fast a quench leaves more disorder than a real glass has, and the composition may really crystallise or unmix.", "cell": "Number 3 of 6. One cell's values scatter about the glass's.", "atoms_in_the_cell": {"Ga": 10, "O": 65, "Si": 10, "Sn": 15}, "structure": {"method": "A learned potential's quench, last relaxed in r²SCAN+rVV10 by our DFT code.", "cubic_cell_side_angstrom": 10.97, "positions_angstrom": {"Ga": [[4.35, 9.49, 2.79], [8.13, 1.57, 3.57], [6.46, 2.35, 10.84], [7.09, 7.12, 2.47], [1.39, 2.81, 6.25], [9.4, 3.26, 6.6], [2.72, 10.9, 4.99], [10.41, 0.5, 6.03], [6.05, 4.44, 1.66], [4.33, 4.79, 6.5]], "O": [[9.29, 6.01, 4.63], [4.4, 8.44, 4.42], [6.12, 8.74, 2.26], [7.24, 2.7, 9.03], [1.93, 10.5, 8.35], [10.75, 10.03, 6.98], [4.24, 0.14, 5.98], [9.15, 1.52, 7.0], [8.01, 0.02, 2.45], [4.52, 10.42, 8.57], [8.68, 4.53, 7.6], [3.53, 6.4, 6.64], [6.85, 9.67, 4.76], [6.25, 8.97, 10.41], [5.57, 6.38, 1.25], [3.1, 10.64, 10.78], [0.47, 8.36, 1.71], [3.08, 6.13, 3.64], [3.4, 8.37, 1.6], [0.43, 2.99, 7.81], [10.38, 4.99, 1.91], [8.9, 9.77, 0.42], [0.78, 6.75, 5.11], [9.91, 4.43, 9.98], [9.39, 10.85, 9.13], [5.08, 4.42, 4.75], [2.75, 10.31, 3.29], [0.37, 10.61, 0.01], [0.75, 5.79, 8.78], [4.79, 3.59, 7.9], [5.21, 0.11, 2.11], [1.42, 3.89, 3.06], [6.64, 7.12, 4.61], [6.42, 1.6, 4.14], [4.17, 4.45, 1.96], [0.68, 3.29, 0.51], [8.71, 8.08, 2.7], [4.81, 2.91, 10.5], [6.23, 5.39, 6.75], [9.76, 7.07, 6.96], [10.81, 3.46, 5.37], [6.86, 0.61, 10.48], [9.39, 0.48, 4.5], [7.23, 5.23, 2.91], [2.1, 7.85, 10.33], [1.27, 1.06, 5.62], [7.72, 6.41, 8.98], [1.85, 5.65, 0.94], [1.18, 8.03, 7.9], [7.44, 3.96, 0.36], [2.13, 9.27, 5.91], [5.49, 8.8, 6.74], [3.13, 1.68, 8.91], [6.61, 0.2, 7.21], [9.93, 8.67, 4.92], [2.81, 3.75, 5.72], [8.27, 3.58, 4.99], [6.08, 2.51, 1.81], [10.41, 7.51, 9.95], [2.77, 4.19, 9.45], [9.4, 1.54, 0.13], [5.44, 5.54, 9.69], [9.21, 2.81, 2.64], [3.88, 2.02, 3.45], [8.07, 6.84, 0.69]], "Si": [[3.18, 0.07, 9.21], [5.19, 10.4, 7.09], [1.0, 4.48, 1.62], [5.34, 1.55, 2.94], [10.22, 7.18, 5.43], [3.91, 3.08, 9.21], [1.23, 9.51, 7.3], [5.88, 8.46, 5.2], [1.01, 7.33, 9.32], [9.83, 0.02, 10.68]], "Sn": [[6.97, 5.14, 4.93], [8.6, 9.66, 3.9], [6.46, 7.06, 10.4], [7.84, 0.86, 8.52], [2.67, 7.37, 5.21], [6.82, 10.16, 0.96], [6.72, 4.59, 8.49], [1.84, 9.38, 0.67], [0.87, 3.89, 9.5], [9.59, 6.05, 8.6], [9.7, 7.98, 0.91], [3.38, 3.93, 3.76], [3.54, 6.38, 1.69], [9.37, 3.43, 0.68], [9.92, 4.31, 3.82]]}}, "density": {"method": "The volume that VASP's r²SCAN+rVV10 gave after the learned potential's quench.", "known_error": "It was 4% from the measured density (root mean square) in 45 oxide glasses and dense films.", "g_per_cm3": 4.78}, "thermal_conductivity": {"method": "Calculated by the harmonic theory of Allen and Feldman, in r²SCAN+rVV10 without spin, by our plane-wave PAW DFT code. That relaxed the cell's atoms again at its volume, to 0.003 eV/Å, and found its force constants by perturbation theory, at 500 eV and Γ. They were interpolated to 4×4×4 wavevectors, with the long-ranged forces of the Born charges. A mode's diffusivity sums its couplings to the others by the heat flux, and we gave that sum's delta function a Gaussian's standard deviation of 1.3 meV, which is four spacings of the lower half of the modes. The modes have Bose–Einstein statistics, and the structure is frozen at every temperature. Anharmonicity, the long free paths of sound waves, any electrons' heat and a film's interfaces are left out.", "known_error": "It usually reads low, and it failed its check on films. For about 55 bulk oxide glasses at room temperature, it gave a median 0.8 of the measured value, and 0.65 to 1.1 for eight in ten. About a quarter of those were measured as diffusivities, which we multiplied by our own heat capacities. For 19 oxide and nitride films the median was 0.8 too, but that range was 0.5 to 1.6, and it predicted the changes between one laboratory's films no better than assuming none. In–Zn and In–Ga–Zn oxides read 0.45 to 0.75, and no oxide of Hf or Zr could be checked. Other temperatures are nearly unchecked, and the cold values can be much lower still, as Si₃N₄'s was at 100 K.", "cautions": ["Some of these results are doubtful; see the notes after them."], "at_300_k_w_per_m_k": 0.674, "along_x_y_and_z_at_300_k_w_per_m_k": [0.678, 0.674, 0.672], "by_temperature_w_per_m_k": {"100 K": 0.387, "150 K": 0.505, "200 K": 0.582, "250 K": 0.636, "300 K": 0.674, "400 K": 0.723, "500 K": 0.752, "600 K": 0.769}, "notes_on_the_results": {"cautions": ["In this cell, some interpolated modes away from Γ are imaginary, and are left out."]}}, "dielectric_response": {"method": "Perturbation theory in r²SCAN+rVV10 by our DFT code, on a shifted 2×2×2 mesh, with the ions' part from the harmonic modes at Γ. One soft mode can dominate that part in a cell.", "known_error": "These weren't themselves checked against measurements. In 356 oxide cells both constants were a median 2% above those of a method in VASP, whose static constant erred by about 25% against measured oxides. That one was 1.6 to 1.8 times too high for five of nine films with much La or Zr, and only 0.4 to 0.6 of the four highest measured constants, those of Nb₂O₅, SrTa₂O₆, LaLuO₃ and a bismuth borate.", "electronic_dielectric_constant": 3.3, "static_dielectric_constant": 9.48, "mean_born_charges_e": {"Ga": 2.97, "O": -1.87, "Si": 3.35, "Sn": 3.89}}, "run_times": ["r²SCAN+rVV10 relaxation, perturbation theory with a field and Allen–Feldman sums in our DFT code (100 atoms): 658 s on 16 vCPUs (AMD EPYC)."]}